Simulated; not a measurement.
{"formula": "C4H10Cl4NbS2", "space_group": "P2_1", "property": "effective masses", "method": {"name": "r²SCAN+rVV10 without spin–orbit coupling or phonons, as the bare bands' conductivity masses, averaged over each edge's carriers at 300 K", "program": "The DFT code and BoltzTraP2 26.3.1"}, "notes": ["A carrier's mass is the harmonic mean over directions.", "The distance to the next band is the least at one k-point, among the states within 0.1 eV of the edge.", "A density-of-states mass is that of one band with both spins which would hold as many carriers.", "Spin–orbit coupling splits a degenerate valence top, and can make the holes' density-of-states mass lighter.", "The moments are held in their order, which a real crystal may have lost at 300 K. Another order, even of nearly the same energy, can halve or double a heavy mass.", "Values are capped at 50 mₑ. A heavier mass is only rough, and the interpolation's noise can make it far too light.", "Coordinates of k are in the reciprocal axes of the conventional cell.", "The remaining notes are on the crystal's structure and ground state.", "Without a U, the gap in r²SCAN+rVV10 of a compound with moments on an open d shell can be several times too narrow.", "r²SCAN+rVV10 can choose the wrong magnetic order, or give one to a crystal that really has none."], "caution": "Some of these results are doubtful; see the notes after them.", "values": {"electron_mass_mₑ": 33, "electron_masses_by_direction_mₑ": {"at 7° from a": 20, "along b": 28, "at 7° from the normal to the ab plane": "over 50"}, "electron_density_of_states_mass_mₑ": 9.8, "effective_density_of_conduction_states_at_300_K_per_cm3": 7.7e+20, "conduction_bottom_at": "Γ", "distance_to_the_next_conduction_band_of_its_spin_eV": 0.0, "distance_to_the_conduction_bottom_of_the_other_spin_eV": 0.39, "hole_mass_mₑ": 35, "hole_masses_by_direction_mₑ": {"along c": 13, "normal to the bc plane": "over 50", "along b": "over 50"}, "hole_density_of_states_mass_mₑ": 14, "effective_density_of_valence_states_at_300_K_per_cm3": 1.2e+21, "valence_top_at": "zone-boundary point k = (0.5, 0.5, −0.5)", "distance_to_the_next_valence_band_of_its_spin_eV": 0.0, "distance_to_the_valence_top_of_the_other_spin_eV": 1.96}, "structure": {"cell": {"a": 7.209, "b": 11.223, "c": 7.948, "beta": 115.81}, "sites": [["Nb", "2a", 0.1939, -0.0002, 0.2458], ["C", "2a", 0.0194, 0.0854, 0.7501], ["C", "2a", 0.3159, 0.3525, 0.6606], ["C", "2a", 0.4033, 0.8801, 0.9612], ["C", "2a", 0.4355, 0.0123, 0.9462], ["H", "2a", 0.0226, 0.4918, 0.2754], ["H", "2a", 0.05, 0.122, 0.6377], ["H", "2a", 0.1048, 0.6352, 0.2392], ["H", "2a", 0.2279, 0.2929, 0.7064], ["H", "2a", 0.2521, 0.8509, 0.8586], ["H", "2a", 0.2659, 0.4442, 0.659], ["H", "2a", 0.2963, 0.3267, 0.5216], ["H", "2a", 0.4171, 0.5432, 0.9457], ["H", "2a", 0.4324, 0.0328, 0.8105], ["H", "2a", 0.481, 0.3284, 0.0613], ["S", "2a", 0.242, 0.106, 0.9699], ["S", "2a", 0.4151, 0.834, 0.1847], ["Cl", "2a", 0.0284, 0.6487, 0.73], ["Cl", "2a", 0.0691, 0.3909, 0.9923], ["Cl", "2a", 0.1961, 0.8814, 0.4926], ["Cl", "2a", 0.4988, 0.106, 0.4144]], "relaxed_in": "r²SCAN+rVV10", "starting_structure": "a calculated one from the Materials Cloud three-dimensional crystals database, as copied in the data set Massive Atomic Diversity"}, "ground_state": {"method": "r²SCAN+rVV10", "program": "dft", "energy_above_hull_meV_per_atom": 35, "magnetic_order": "ferromagnetic", "kind_of_order_is_decided_in_this_method": false}, "notes_on_the_results": {"notes": ["Electrons, whose edge lies at Γ: 20.2 mₑ at 7° from a, 27.6 along b and 170 at 7° from the normal to the ab plane, with a harmonic mean of 32.8. Their density-of-states mass, that of one band with both spins which would hold as many carriers as all their valleys do, is 9.80 mₑ. At the edge's own wavevector, the next band of its spin lies 0.05 eV higher. Among the states within 0.1 eV of the edge, that vertical distance falls to zero. The other spin's edge lies about 0.39 eV higher.", "Holes, whose edge lies at the zone-boundary point k = (0.5, 0.5, −0.5): 13.0 mₑ along c, 200 normal to the bc plane and 230 along b, with a harmonic mean of 34.8. Their density-of-states mass, that of one band with both spins which would hold as many carriers as all their valleys do, is 13.5 mₑ. Two bands of one spin meet at the edge, to within 5 meV. The other spin's edge lies about 1.96 eV lower.", "HSE06 puts the conduction bottom near k = (0.14, 0, −0.47), so the electrons' masses may differ from these.", "HSE06 puts the valence top near k = (0.14, 0, −0.47), so the holes' masses may differ from these.", "The gap of these bands, 0.74 eV, is well under HSE06's, 1.84, so their edges may be other states than the real ones, or have other shapes.", "A check of the slopes at some points suggests that the interpolation makes the electrons about 9% too heavy.", "The remaining notes are on the crystal's structure and ground state.", "The magnetic order is undecided, since the lowest states are too close to rank with confidence."], "on_the_method": {"known_error": "We have no test on magnets or on crystals of molecules or on bands as narrow as its electrons' and holes', whose masses depend strongly on the functional, and whose real carriers often hop as small polarons."}}, "run_times": {"this_property": ["r²SCAN+rVV10 single point with band energies, 5 runs (42 atoms, 80 k-points, spin-polarised): from 69 s (bands at 1 k-point) to 5.5 min (bands at 320 k-points) on 16 vCPUs, summing to 15 min.", "BoltzTraP2, band interpolation and Boltzmann transport (42 atoms, 9 bands, 80 irreducible k-points): 3 s on 4 vCPUs (AMD EPYC).", "Together these used 3.9 vCPU-hours."]}}